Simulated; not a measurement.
{"formula": "NiCu3", "space_group": "I4/mmm", "property": "pair of antisites", "of": {"defect": "Cu and Ni on each other's sites", "charge": 0}, "method": {"name": "r²SCAN supercell, relaxed in a fixed cell", "program": "dft", "known_error": "It wasn't checked against measurement; in our tests larger cells changed it by up to 0.52 eV, and may change it by more where the two atoms aren't neighbours or leave their sites."}, "notes": ["Two nearby atoms of unlike elements, from among Cu and Ni, were exchanged in a supercell of 64 atoms that repeats every 10.0 Å, and all atoms were relaxed in the fixed cell.", "An element's sites are numbered in the order in which the structure lists them."], "structure": {"cell": {"a": 3.573, "c": 6.974}, "sites": [["Ni", "2a", 0, 0, 0], ["Cu", "2b", 0, 0, 0.5], ["Cu", "4d", 0, 0.5, 0.25]], "relaxed_in": "r²SCAN", "starting_structure": "a calculated one from the Alexandria database"}, "values": {"energy_to_exchange_two_nearby_atoms_eV": -0.03}, "ground_state": {"method": "r²SCAN", "program": "dft", "energy_above_hull_meV_per_atom": 30, "magnetic_order": "none"}, "notes_on_the_results": {"notes": ["The cheapest pair is Cu2–Ni (2.50 Å), whose exchange takes −0.03 eV. Since that is below zero, the crystal is lower with some atoms exchanged than in this order.", "The mean distance to the atoms that were nearest to each site goes from 2.51 to 2.50 Å with Ni on Cu2's site (3 Ni and 9 Cu) and from 2.51 to 2.52 Å with Cu on Ni's site (11 Cu and 1 Ni).", "A learned potential (PET-OMat) gave DFT its first guesses, and found no other low minimum by pushing the atoms around this pair, leaving aside any in which it goes back. Also relaxed: Cu1–Ni (2.53 Å), 0.01 eV higher."]}, "run_times": {"this_property": ["The learned potential PET-OMat, relaxations of a supercell with an antisite pair (64 atoms, 2 defect positions): 16 s on 16 vCPUs (AMD EPYC).", "r²SCAN relaxation in a fixed cell, 3 runs (64 atoms, 3×3×3 k-mesh): from 37 s to 2.1 min (both of those: 3 steps) on 16 vCPUs, summing to 4.8 min.", "r²SCAN single point, 7 runs: from 27 s (4 atoms, 3,072 k-points) to 8.3 min (64 atoms, 192 k-points) on 16 vCPUs, summing to 27 min.", "r²SCAN single point (4 atoms, 432 k-points): 5 s on 4 vCPUs (Intel Xeon).", "Together these used 8.4 vCPU-hours.", "Its runs, timed or not, include those on the perfect crystal."]}}